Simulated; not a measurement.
{"material": "YRh₂ on c-BN(110)", "family": "contacts to nitride semiconductors", "design": {"semiconductor": "c-BN", "face": "(110)", "contact": "YRh2"}, "name": "YRh₂ on c-BN(110)", "semiconductor": "c-BN", "semiconductor_face": "(110)", "contact": "YRh2", "contact_structure": "relaxed from COD 1537870", "contact_space_group": "Fd-3m", "spin": "none, so any magnetic order is left out", "terminating_element": null, "segregated_element": null, "method": "Periodic cells of alternating semiconductor and contact, each with two interfaces and its own orientation of the contact, which takes the strain. The learned potential PET-MAD chose each cell's endings and arrangement. Our DFT code then relaxed all but the semiconductor's middle in r²SCAN (PAW, 480 eV). A barrier joins r²SCAN's Fermi level to the bulk's HSE06 band edges through the electrostatic potential in that middle, with spin–orbit coupling in the valence edge. It and the interface energy are means of the cell's two interfaces. The interface energy is against the bulk semiconductor and the strained contact, whose strain energy is the learned potential's, at the chemical potentials given, which are in the middle of any range that is left free, and against the pure element for any added atoms. That with no reservoir has each cell at the potentials that favour it least, of those that the two crystals allow. A relaxation has settled once its forces are under 0.12 eV/Å and the next step promises under 0.03 eV, or once they are under 0.35 eV/Å and two steps have gained under 0.03 eV.", "check_against_measurements": {"summary": "This method failed its comparison with measurements on such contacts. Against published electron barriers of 13 contacts on GaN and AlN, it was 1.16 eV off (root mean square), though studies of n-type and p-type layers differ by more than that among themselves. Within one study, the difference between two contacts was 1.00 eV off, which is worse than the 0.42 eV of predicting none. AlGaN₂, BN, most compounds and interface energies are unchecked. That comparison came before the search was made to favour stoichiometric faces, and a rerun of most of its cases was still worse than predicting none. The calculated gaps of GaN and AlN are 3.15 and 5.61 eV, against a measured 3.43 (Liu et al., MRS Proceedings) and 6.02 (Physical Review B 82, 075208, 2010). So these values are this method's, and aren't known to be a real contact's.", "properties": {}}, "notes": ["every interface is clean and at 0 K; the search lets the outer 3 to 4 Å of each crystal mix, which for a reactive metal can take up most or all of the contact, as that may be only 11 Å thick", "the search is short and can miss the lowest arrangement, and the barriers have no image lowering or band bending", "the k-mesh is shifted to leave out the zone's centre, so states at a band's very edge aren't sampled; a negative barrier means that the Fermi level lies in the band, and its size is rough", "VASP supplied the band edges' small steps from the k-mesh to the true extrema, and the spin–orbit shift", "in choosing the cells, any more or less N than a stoichiometric face has was priced at whichever end of the semiconductor's range of chemical potentials favours it least"], "electron_barrier_eV": 2.54, "hole_barrier_eV": 3.25, "hse06_band_gap_eV": 5.78, "interface_energy_J_per_m2": 3.63, "interface_energy_with_no_reservoir_J_per_m2": 3.77, "values_are": "means over the cells", "cells_without_a_result": 0, "barrier_standard_error_eV": 0.16, "barrier_standard_error_is": "from these cells' scatter", "chemical_potentials_against_the_elements_eV": {"B": -1.32, "N": -1.32, "Y": -1.18, "Rh": -0.59}, "cells": [{"contact_face": "(100)", "contact_strains_percent": [2.2, -3.6], "area_angstrom2": 55.4, "formula": "B84N84Rh28Y14", "electron_barrier_eV": 2.79, "hole_barrier_eV": 2.99, "interface_energy_J_per_m2": 3.54, "k_mesh": [6, 4, 1], "largest_force_eV_per_angstrom": 0.209, "relaxation_settled": true, "thickest_mixed_layer_angstrom": 0.0, "contact_atoms": 42, "contact_atoms_over_3.6_angstrom_from_the_semiconductors": 28, "structure_from_the_learned_potential": {"lattice_angstrom": [[5.11, 0.0, 0.0], [0.0, 10.84, 0.0], [-1.28, 1.776, 31.93]], "species": ["Rh", "Rh", "Rh", "Rh", "Y", "Y", "Rh", "Rh", "Rh", "Y", "Rh", "N", "N", "N", "N", "B", "B", "N", "B", "B", "N", "B", "B", "N", "N", "B", "B", "N", "N", "N", "N", "B", "B", "B", "B", "N", "N", "N", "B", "B", "B", "B", "B", "B", "N", "N", "N", "N", "B", "N", "B", "N", "N", "B", "N", "N", "B", "B", "B", "N", "N", "N", "N", "N", "N", "B", "B", "B", "B", "B", "B", "N", "N", "N", "N", "N", "N", "B", "B", "B", "B", "B", "B", "N", "N", "N", "N", "N", "N", "B", "B", "B", "B", "B", "B", "N", "N", "N", "N", "N", "N", "B", "B", "B", "B", "B", "B", "N", "N", "N", "N", "N", "N", "B", "B", "B", "B", "B", "B", "N", "N", "N", "N", "N", "N", "B", "B", "B", "B", "B", "B", "B", "B", "N", "N", "N", "B", "N", "B", "N", "N", "B", "B", "N", "N", "B", "B", "B", "B", "B", "N", "B", "N", "N", "N", "B", "B", "B", "B", "N", "N", "N", "B", "N", "N", "N", "B", "B", "B", "N", "B", "B", "B", "B", "N", "N", "N", "N", "N", "Rh", "Y", "Rh", "Rh", "Rh", "Y", "Y", "Rh", "Rh", "Rh", "Rh", "Y", "Y", "Rh", "Rh", "Rh", "Rh", "Y", "Y", "Rh", "Rh", "Rh", "Rh", "Y", "Y", "Rh", "Rh", "Rh", "Rh", "Y", "Y"], "cartesian_positions_angstrom": [[2.591, 5.291, -12.291], [5.065, 5.299, -12.294], [5.073, 0.054, -12.197], [2.584, 0.053, -12.196], [1.27, 9.153, -10.512], [1.277, 2.233, -10.612], [3.832, 1.382, -10.268], [3.825, 6.897, -10.156], [3.831, 4.066, -10.166], [1.272, 5.762, -10.061], [3.824, 9.639, -9.957], [1.278, 0.814, -8.359], [1.273, 8.057, -8.322], [3.831, 8.127, -8.309], [3.837, 0.894, -8.222], [2.588, 0.09, -8.195], [5.084, 0.088, -8.192], [1.28, 4.421, -8.241], [2.577, 7.331, -8.186], [5.083, 7.333, -8.19], [3.836, 4.458, -8.169], [2.582, 3.698, -8.145], [5.09, 3.696, -8.14], [2.56, 9.904, -7.04], [-0.002, 9.908, -7.037], [1.277, 9.019, -7.022], [1.282, 1.775, -7.035], [2.564, 6.304, -7.03], [-0.006, 6.306, -7.041], [0.009, 2.657, -7.028], [2.553, 2.662, -7.032], [3.838, 9.048, -7.007], [3.835, 5.433, -7.012], [3.836, 1.812, -6.998], [1.278, 5.397, -7.003], [3.835, 8.125, -5.756], [1.279, 8.117, -5.75], [1.279, 0.879, -5.754], [2.557, 7.225, -5.72], [0.006, -0.009, -5.722], [0.003, 7.22, -5.724], [2.555, -0.009, -5.723], [0.001, 3.612, -5.717], [2.559, 3.612, -5.715], [1.278, 4.514, -5.732], [3.835, 4.519, -5.735], [3.836, 0.887, -5.739], [2.559, 6.32, -4.467], [1.282, 1.803, -4.465], [0.003, 2.702, -4.471], [1.276, 9.027, -4.459], [2.553, 9.929, -4.47], [2.558, 2.703, -4.468], [3.832, 9.027, -4.454], [-0.002, 9.93, -4.471], [0.002, 6.322, -4.465], [3.837, 5.421, -4.451], [1.28, 5.422, -4.452], [3.836, 1.801, -4.453], [3.832, 4.517, -3.194], [3.832, 8.13, -3.194], [3.832, 0.903, -3.194], [1.278, 4.517, -3.194], [1.278, 8.13, -3.194], [1.278, 0.903, -3.194], [0.0, 7.227, -3.194], [0.0, 0.0, -3.194], [0.0, 3.613, -3.194], [2.555, 7.227, -3.194], [2.555, 0.0, -3.194], [2.555, 3.613, -3.194], [0.0, 6.323, -1.916], [0.0, 9.936, -1.916], [0.0, 2.71, -1.916], [2.555, 6.323, -1.916], [2.555, 9.936, -1.916], [2.555, 2.71, -1.916], [1.278, 9.033, -1.916], [1.278, 1.807, -1.916], [1.278, 5.42, -1.916], [3.832, 9.033, -1.916], [3.832, 1.807, -1.916], [3.832, 5.42, -1.916], [1.278, 8.13, -0.639], [1.278, 0.903, -0.639], [1.278, 4.517, -0.639], [3.832, 8.13, -0.639], [3.832, 0.903, -0.639], [3.832, 4.517, -0.639], [2.555, 0.0, -0.639], [2.555, 3.613, -0.639], [2.555, 7.227, -0.639], [5.11, 0.0, -0.639], [5.11, 3.613, -0.639], [5.11, 7.227, -0.639], [2.555, 9.936, 0.639], [2.555, 2.71, 0.639], [2.555, 6.323, 0.639], [0.0, 9.936, 0.639], [0.0, 2.71, 0.639], [0.0, 6.323, 0.639], [3.832, 1.807, 0.639], [3.832, 5.42, 0.639], [3.832, 9.033, 0.639], [1.278, 1.807, 0.639], [1.278, 5.42, 0.639], [1.278, 9.033, 0.639], [3.832, 0.903, 1.916], [3.832, 4.517, 1.916], [3.832, 8.13, 1.916], [1.278, 0.903, 1.916], [1.278, 4.517, 1.916], [1.278, 8.13, 1.916], [0.0, 3.613, 1.916], [0.0, 7.227, 1.916], [0.0, 0.0, 1.916], [2.555, 3.613, 1.916], [2.555, 7.227, 1.916], [2.555, 0.0, 1.916], [0.0, 2.71, 3.194], [0.0, 6.323, 3.194], [0.0, 9.936, 3.194], [2.555, 2.71, 3.194], [2.555, 6.323, 3.194], [2.555, 9.936, 3.194], [1.278, 5.42, 3.194], [1.278, 9.033, 3.194], [1.278, 1.807, 3.194], [3.832, 5.42, 3.194], [3.832, 9.033, 3.194], [3.832, 1.807, 3.194], [-0.002, 3.608, 4.452], [2.548, 7.225, 4.456], [3.826, 8.128, 4.47], [3.829, 4.507, 4.469], [1.273, 4.506, 4.468], [5.106, 7.223, 4.459], [1.27, 8.132, 4.473], [-0.004, -0.001, 4.454], [3.834, 0.906, 4.469], [1.275, 0.895, 4.466], [2.552, 3.609, 4.462], [2.559, 0.003, 4.456], [2.557, 6.311, 5.733], [0.001, 2.694, 5.731], [3.834, 5.406, 5.721], [1.286, 5.401, 5.721], [3.83, 1.805, 5.722], [3.829, 9.039, 5.723], [1.278, 9.042, 5.724], [5.117, 6.304, 5.738], [1.279, 1.799, 5.716], [2.551, 2.69, 5.753], [2.552, 9.937, 5.751], [5.109, 9.933, 5.748], [2.555, 7.205, 6.996], [0.002, 3.609, 6.999], [-0.004, 0.026, 6.995], [5.118, 7.245, 7.001], [3.829, 4.454, 7.028], [1.283, 4.456, 7.031], [3.84, 8.109, 7.028], [2.553, -0.002, 7.03], [1.278, 8.118, 7.026], [1.272, 0.879, 7.032], [3.83, 0.882, 7.036], [2.556, 3.576, 7.042], [3.862, 5.505, 8.134], [1.259, 5.508, 8.136], [5.114, 6.273, 8.157], [3.859, 9.146, 8.178], [1.253, 9.144, 8.181], [3.86, 1.898, 8.195], [1.25, 1.896, 8.193], [2.562, 6.238, 8.233], [0.0, 2.699, 8.226], [5.112, 9.946, 8.306], [2.554, 9.869, 8.324], [2.554, 2.622, 8.367], [0.001, 0.583, 9.957], [2.562, 7.56, 10.066], [0.003, 5.842, 10.147], [0.004, 8.683, 10.153], [0.004, 3.163, 10.276], [2.557, 4.031, 10.62], [2.554, 10.951, 10.516], [3.862, 1.839, 12.2], [1.244, 1.842, 12.202], [1.233, 7.067, 12.284], [3.869, 7.052, 12.288], [5.111, 4.457, 13.11], [5.108, 9.838, 12.876], [2.555, 3.087, 14.073], [2.552, 8.539, 14.043], [2.552, 0.331, 13.961], [2.547, 5.771, 14.116], [5.105, 1.67, 14.98], [5.103, 7.211, 15.02], [3.826, 9.899, 15.965], [3.832, 4.401, 15.967], [1.271, 9.898, 15.957], [1.274, 4.395, 15.969], [2.55, 1.677, 16.947], [2.548, 7.21, 16.896], [5.106, 0.337, 17.957], [5.106, 5.78, 17.809], [5.105, 8.538, 17.87], [5.104, 3.089, 17.868], [2.547, 9.842, 19.034], [2.55, 4.461, 18.82]]}, "structure_relaxed_in_r2scan": {"lattice_angstrom": [[5.11, 0.0, 0.0], [0.0, 10.84, 0.0], [-1.279, 1.815, 31.945]], "species": ["Rh", "Rh", "Rh", "Rh", "Y", "Y", "Rh", "Rh", "Rh", "Y", "Rh", "N", "N", "N", "N", "B", "B", "N", "B", "B", "N", "B", "B", "N", "N", "B", "B", "N", "N", "N", "N", "B", "B", "B", "B", "N", "N", "N", "B", "B", "B", "B", "B", "B", "N", "N", "N", "N", "B", "N", "B", "N", "N", "B", "N", "N", "B", "B", "B", "N", "N", "N", "N", "N", "N", "B", "B", "B", "B", "B", "B", "N", "N", "N", "N", "N", "N", "B", "B", "B", "B", "B", "B", "N", "N", "N", "N", "N", "N", "B", "B", "B", "B", "B", "B", "N", "N", "N", "N", "N", "N", "B", "B", "B", "B", "B", "B", "N", "N", "N", "N", "N", "N", "B", "B", "B", "B", "B", "B", "N", "N", "N", "N", "N", "N", "B", "B", "B", "B", "B", "B", "B", "B", "N", "N", "N", "B", "N", "B", "N", "N", "B", "B", "N", "N", "B", "B", "B", "B", "B", "N", "B", "N", "N", "N", "B", "B", "B", "B", "N", "N", "N", "B", "N", "N", "N", "B", "B", "B", "N", "B", "B", "B", "B", "N", "N", "N", "N", "N", "Rh", "Y", "Rh", "Rh", "Rh", "Y", "Y", "Rh", "Rh", "Rh", "Rh", "Y", "Y", "Rh", "Rh", "Rh", "Rh", "Y", "Y", "Rh", "Rh", "Rh", "Rh", "Y", "Y", "Rh", "Rh", "Rh", "Rh", "Y", "Y"], "cartesian_positions_angstrom": [[2.593, 5.196, -12.347], [5.067, 5.206, -12.348], [5.086, -0.08, -12.232], [2.577, -0.08, -12.232], [1.277, 8.92, -10.564], [1.277, 2.047, -10.555], [3.832, 1.259, -10.328], [3.832, 6.839, -10.227], [3.832, 4.038, -10.19], [1.277, 5.577, -10.098], [3.831, 9.554, -9.996], [1.278, 0.834, -8.371], [1.28, 8.098, -8.324], [3.834, 8.159, -8.285], [3.833, 0.91, -8.231], [2.592, 0.083, -8.244], [5.074, 0.084, -8.243], [1.277, 4.451, -8.188], [2.58, 7.352, -8.229], [5.089, 7.355, -8.231], [3.832, 4.478, -8.164], [2.582, 3.708, -8.168], [5.082, 3.708, -8.166], [2.547, 9.931, -7.041], [-0.004, 9.931, -7.041], [1.272, 9.042, -7.05], [1.278, 1.781, -7.072], [2.56, 6.335, -7.042], [-0.002, 6.337, -7.046], [0.005, 2.674, -7.041], [2.551, 2.676, -7.042], [3.827, 9.07, -7.021], [3.834, 5.465, -7.026], [3.832, 1.818, -7.028], [1.278, 5.433, -7.011], [3.833, 8.135, -5.75], [1.279, 8.137, -5.751], [1.276, 0.897, -5.76], [2.554, 7.237, -5.741], [0.001, 0.006, -5.744], [0.003, 7.238, -5.743], [2.55, 0.003, -5.743], [0.003, 3.609, -5.742], [2.553, 3.607, -5.74], [1.279, 4.518, -5.73], [3.832, 4.515, -5.74], [3.829, 0.898, -5.741], [2.555, 6.321, -4.47], [1.275, 1.801, -4.478], [-0.001, 2.705, -4.47], [1.278, 9.035, -4.47], [2.557, 9.932, -4.471], [2.552, 2.704, -4.469], [3.834, 9.032, -4.469], [0.0, 9.935, -4.473], [0.0, 6.323, -4.47], [3.833, 5.418, -4.471], [1.277, 5.42, -4.466], [3.831, 1.8, -4.472], [3.832, 4.517, -3.194], [3.832, 8.13, -3.194], [3.832, 0.903, -3.194], [1.278, 4.517, -3.194], [1.278, 8.13, -3.194], [1.278, 0.903, -3.194], [0.0, 7.227, -3.194], [0.0, 0.0, -3.194], [0.0, 3.613, -3.194], [2.555, 7.227, -3.194], [2.555, 0.0, -3.194], [2.555, 3.613, -3.194], [0.0, 6.323, -1.916], [0.0, 9.936, -1.916], [0.0, 2.71, -1.916], [2.555, 6.323, -1.916], [2.555, 9.936, -1.916], [2.555, 2.71, -1.916], [1.278, 9.033, -1.916], [1.278, 1.807, -1.916], [1.278, 5.42, -1.916], [3.832, 9.033, -1.916], [3.832, 1.807, -1.916], [3.832, 5.42, -1.916], [1.278, 8.13, -0.639], [1.278, 0.903, -0.639], [1.278, 4.517, -0.639], [3.832, 8.13, -0.639], [3.832, 0.903, -0.639], [3.832, 4.517, -0.639], [2.555, 0.0, -0.639], [2.555, 3.613, -0.639], [2.555, 7.227, -0.639], [5.11, 0.0, -0.639], [5.11, 3.613, -0.639], [5.11, 7.227, -0.639], [2.555, 9.936, 0.639], [2.555, 2.71, 0.639], [2.555, 6.323, 0.639], [0.0, 9.936, 0.639], [0.0, 2.71, 0.639], [0.0, 6.323, 0.639], [3.832, 1.807, 0.639], [3.832, 5.42, 0.639], [3.832, 9.033, 0.639], [1.278, 1.807, 0.639], [1.278, 5.42, 0.639], [1.278, 9.033, 0.639], [3.832, 0.903, 1.916], [3.832, 4.517, 1.916], [3.832, 8.13, 1.916], [1.278, 0.903, 1.916], [1.278, 4.517, 1.916], [1.278, 8.13, 1.916], [0.0, 3.613, 1.916], [0.0, 7.227, 1.916], [0.0, 0.0, 1.916], [2.555, 3.613, 1.916], [2.555, 7.227, 1.916], [2.555, 0.0, 1.916], [0.0, 2.71, 3.194], [0.0, 6.323, 3.194], [0.0, 9.936, 3.194], [2.555, 2.71, 3.194], [2.555, 6.323, 3.194], [2.555, 9.936, 3.194], [1.278, 5.42, 3.194], [1.278, 9.033, 3.194], [1.278, 1.807, 3.194], [3.832, 5.42, 3.194], [3.832, 9.033, 3.194], [3.832, 1.807, 3.194], [0.004, 3.608, 4.47], [2.555, 7.232, 4.463], [3.832, 8.135, 4.474], [3.84, 4.518, 4.475], [1.286, 4.511, 4.47], [5.107, 7.227, 4.469], [1.274, 8.13, 4.469], [-0.0, 0.002, 4.468], [3.833, 0.905, 4.473], [1.279, 0.901, 4.471], [2.565, 3.61, 4.478], [2.558, 0.003, 4.468], [2.552, 6.333, 5.727], [0.004, 2.703, 5.737], [3.827, 5.424, 5.743], [1.281, 5.416, 5.74], [3.833, 1.81, 5.748], [3.826, 9.048, 5.746], [1.275, 9.046, 5.74], [5.111, 6.325, 5.739], [1.284, 1.808, 5.746], [2.558, 2.702, 5.757], [2.55, 9.945, 5.749], [5.106, 9.944, 5.748], [2.548, 7.238, 7.014], [-0.002, 3.62, 7.027], [0.004, 0.036, 7.022], [5.105, 7.271, 7.028], [3.826, 4.479, 7.035], [1.28, 4.478, 7.038], [3.829, 8.139, 7.042], [2.564, 0.008, 7.049], [1.268, 8.143, 7.041], [1.286, 0.893, 7.042], [3.838, 0.899, 7.044], [2.554, 3.584, 7.071], [3.857, 5.508, 8.166], [1.248, 5.51, 8.166], [5.107, 6.279, 8.162], [3.856, 9.156, 8.228], [1.255, 9.158, 8.23], [3.868, 1.89, 8.246], [1.241, 1.887, 8.242], [2.553, 6.252, 8.189], [0.0, 2.715, 8.232], [5.11, 9.964, 8.284], [2.557, 9.904, 8.323], [2.554, 2.64, 8.372], [-0.002, 0.519, 9.997], [2.555, 7.384, 10.096], [-0.001, 5.846, 10.191], [0.0, 8.644, 10.226], [-0.003, 3.066, 10.326], [2.552, 3.856, 10.554], [2.553, 10.731, 10.561], [3.853, 1.731, 12.232], [1.251, 1.731, 12.232], [1.234, 7.018, 12.346], [3.87, 7.008, 12.348], [5.107, 4.386, 13.046], [5.108, 9.798, 12.899], [2.551, 3.01, 14.078], [2.553, 8.457, 14.082], [2.553, 0.268, 14.018], [2.55, 5.705, 14.141], [5.107, 1.608, 14.974], [5.107, 7.119, 15.029], [3.831, 9.807, 15.972], [3.827, 4.315, 15.973], [1.276, 9.806, 15.973], [1.272, 4.315, 15.971], [2.552, 1.612, 16.97], [2.552, 7.122, 16.917], [5.107, 0.27, 17.928], [5.105, 5.705, 17.806], [5.108, 8.459, 17.864], [5.106, 3.012, 17.867], [2.552, 9.802, 19.046], [2.552, 4.39, 18.899]]}}, {"contact_face": "(110)", "contact_strains_percent": [-3.6, -3.6], "area_angstrom2": 36.9, "formula": "B64N64Rh18Y10", "electron_barrier_eV": 2.24, "hole_barrier_eV": 3.54, "interface_energy_J_per_m2": 3.64, "k_mesh": [6, 4, 1], "largest_force_eV_per_angstrom": 0.19, "relaxation_settled": true, "thickest_mixed_layer_angstrom": 0.0, "contact_atoms": 28, "contact_atoms_over_3.6_angstrom_from_the_semiconductors": 20, "structure_from_the_learned_potential": {"lattice_angstrom": [[5.11, 0.0, 0.0], [0.0, 7.227, 0.0], [1.263, 1.792, 34.395]], "species": ["Y", "Y", "Rh", "Rh", "Rh", "Rh", "Y", "Y", "Rh", "Rh", "N", "N", "B", "B", "N", "N", "B", "B", "N", "N", "B", "B", "B", "B", "N", "N", "N", "N", "N", "N", "B", "B", "B", "B", "N", "N", "B", "B", "B", "N", "B", "N", "N", "B", "N", "N", "B", "B", "B", "N", "N", "N", "N", "N", "B", "B", "B", "B", "N", "N", "N", "N", "B", "B", "B", "B", "N", "N", "N", "N", "B", "B", "B", "B", "N", "N", "N", "N", "B", "B", "B", "B", "N", "N", "N", "N", "B", "B", "B", "B", "N", "N", "N", "N", "B", "B", "B", "B", "B", "B", "N", "N", "N", "B", "N", "B", "N", "B", "B", "N", "B", "N", "B", "N", "B", "B", "B", "B", "N", "N", "N", "N", "N", "N", "B", "B", "B", "B", "N", "N", "B", "B", "N", "N", "B", "B", "N", "N", "Rh", "Rh", "Y", "Y", "Rh", "Rh", "Rh", "Rh", "Y", "Y", "Rh", "Rh", "Rh", "Y", "Rh", "Y", "Rh", "Rh"], "cartesian_positions_angstrom": [[3.85, 3.108, -14.54], [1.296, 1.264, -14.511], [0.021, 5.803, -14.323], [2.57, 5.801, -14.317], [3.851, 0.564, -13.133], [1.292, 3.886, -13.055], [3.855, 4.81, -11.892], [1.296, 6.958, -11.706], [2.591, 2.16, -11.545], [0.001, 2.158, -11.543], [5.124, 6.101, -9.679], [2.552, 6.107, -9.681], [1.278, 1.925, -9.531], [3.833, 1.93, -9.5], [2.558, 2.696, -9.495], [5.108, 2.695, -9.497], [1.285, 5.455, -9.327], [3.836, 5.504, -9.31], [3.837, 0.834, -8.395], [1.281, 0.829, -8.39], [5.114, -0.007, -8.306], [2.559, -0.007, -8.311], [2.559, 3.598, -8.279], [5.114, 3.596, -8.279], [3.836, 4.478, -8.262], [1.281, 4.463, -8.264], [5.116, 6.315, -7.036], [2.559, 6.321, -7.04], [2.555, 2.681, -7.024], [5.113, 2.675, -7.027], [3.833, 1.789, -7.011], [1.28, 1.785, -7.014], [1.286, 5.418, -6.979], [3.834, 5.42, -6.968], [1.279, 0.884, -5.755], [3.832, 0.888, -5.756], [2.557, -0.006, -5.736], [5.11, 0.001, -5.74], [2.557, 3.595, -5.73], [1.285, 4.506, -5.741], [5.116, 3.599, -5.737], [3.832, 4.502, -5.735], [2.551, 6.316, -4.475], [1.276, 1.803, -4.464], [5.108, 2.704, -4.474], [5.107, 6.326, -4.481], [3.836, 1.8, -4.462], [1.272, 5.42, -4.457], [3.833, 5.42, -4.454], [2.556, 2.698, -4.47], [3.832, 4.517, -3.194], [3.832, 0.903, -3.194], [1.278, 4.517, -3.194], [1.278, 0.903, -3.194], [0.0, 0.0, -3.194], [0.0, 3.613, -3.194], [2.555, 0.0, -3.194], [2.555, 3.613, -3.194], [0.0, 6.323, -1.916], [0.0, 2.71, -1.916], [2.555, 6.323, -1.916], [2.555, 2.71, -1.916], [1.278, 1.807, -1.916], [1.278, 5.42, -1.916], [3.832, 1.807, -1.916], [3.832, 5.42, -1.916], [1.278, 0.903, -0.639], [1.278, 4.517, -0.639], [3.832, 0.903, -0.639], [3.832, 4.517, -0.639], [2.555, 3.613, -0.639], [2.555, 7.227, -0.639], [5.11, 3.613, -0.639], [5.11, 7.227, -0.639], [2.555, 2.71, 0.639], [2.555, 6.323, 0.639], [0.0, 2.71, 0.639], [0.0, 6.323, 0.639], [3.832, 5.42, 0.639], [3.832, 1.807, 0.639], [1.278, 5.42, 0.639], [1.278, 1.807, 0.639], [3.832, 4.517, 1.916], [3.832, 0.903, 1.916], [1.278, 4.517, 1.916], [1.278, 0.903, 1.916], [0.0, 0.0, 1.916], [0.0, 3.613, 1.916], [2.555, 0.0, 1.916], [2.555, 3.613, 1.916], [0.0, 6.323, 3.194], [0.0, 2.71, 3.194], [2.555, 6.323, 3.194], [2.555, 2.71, 3.194], [1.278, 1.807, 3.194], [1.278, 5.42, 3.194], [3.832, 1.807, 3.194], [3.832, 5.42, 3.194], [2.558, -0.005, 4.46], [-0.005, -0.002, 4.458], [3.83, 0.902, 4.477], [3.832, 4.51, 4.474], [1.274, 4.512, 4.474], [-0.0, 3.611, 4.462], [1.276, 0.893, 4.476], [2.554, 3.615, 4.46], [2.554, 6.311, 5.747], [1.274, 5.407, 5.738], [3.829, 1.811, 5.735], [-0.002, 6.315, 5.741], [3.835, 5.406, 5.735], [-0.0, 2.699, 5.753], [1.277, 1.806, 5.732], [2.549, 2.701, 5.752], [2.553, 0.004, 6.979], [-0.0, 0.007, 6.973], [0.003, 3.599, 7.007], [2.554, 3.599, 7.011], [1.277, 4.488, 7.028], [3.833, 4.487, 7.025], [3.828, 0.905, 7.034], [1.279, 0.907, 7.036], [2.556, 6.28, 8.269], [0.002, 6.294, 8.268], [3.836, 5.41, 8.28], [1.278, 5.41, 8.279], [3.831, 1.811, 8.304], [1.277, 1.813, 8.307], [2.555, 2.654, 8.394], [-0.003, 2.652, 8.389], [0.004, 0.1, 9.309], [2.555, 0.044, 9.332], [3.834, 4.513, 9.499], [1.272, 4.513, 9.498], [5.108, 3.743, 9.503], [2.554, 3.744, 9.542], [1.289, 0.695, 9.685], [3.824, 0.69, 9.681], [3.854, 3.953, 11.546], [1.262, 3.952, 11.55], [2.561, 1.529, 11.716], [5.118, 6.592, 11.889], [2.561, 5.678, 13.06], [5.114, 2.354, 13.139], [1.287, 0.369, 14.326], [3.836, 0.366, 14.331], [2.56, 3.059, 14.512], [5.115, 4.901, 14.544], [2.557, 5.824, 15.812], [5.117, 2.118, 15.827], [3.837, 3.979, 17.198], [2.559, 1.266, 17.197], [1.285, 3.976, 17.202], [5.114, 6.695, 17.2], [5.112, 2.12, 18.575], [2.56, 5.824, 18.589]]}, "structure_relaxed_in_r2scan": {"lattice_angstrom": [[5.11, 0.0, 0.0], [0.0, 7.227, 0.0], [1.265, 1.828, 34.291]], "species": ["Y", "Y", "Rh", "Rh", "Rh", "Rh", "Y", "Y", "Rh", "Rh", "N", "N", "B", "B", "N", "N", "B", "B", "N", "N", "B", "B", "B", "B", "N", "N", "N", "N", "N", "N", "B", "B", "B", "B", "N", "N", "B", "B", "B", "N", "B", "N", "N", "B", "N", "N", "B", "B", "B", "N", "N", "N", "N", "N", "B", "B", "B", "B", "N", "N", "N", "N", "B", "B", "B", "B", "N", "N", "N", "N", "B", "B", "B", "B", "N", "N", "N", "N", "B", "B", "B", "B", "N", "N", "N", "N", "B", "B", "B", "B", "N", "N", "N", "N", "B", "B", "B", "B", "B", "B", "N", "N", "N", "B", "N", "B", "N", "B", "B", "N", "B", "N", "B", "N", "B", "B", "B", "B", "N", "N", "N", "N", "N", "N", "B", "B", "B", "B", "N", "N", "B", "B", "N", "N", "B", "B", "N", "N", "Rh", "Rh", "Y", "Y", "Rh", "Rh", "Rh", "Rh", "Y", "Y", "Rh", "Rh", "Rh", "Y", "Rh", "Y", "Rh", "Rh"], "cartesian_positions_angstrom": [[3.848, 2.918, -14.453], [1.293, 1.096, -14.457], [0.015, 5.599, -14.316], [2.57, 5.604, -14.315], [3.851, 0.325, -13.169], [1.296, 3.753, -12.998], [3.851, 4.556, -11.686], [1.294, 6.782, -11.718], [2.612, 1.941, -11.587], [-0.016, 1.944, -11.59], [5.125, 6.163, -9.63], [2.542, 6.163, -9.629], [1.277, 1.996, -9.594], [3.832, 1.965, -9.582], [2.564, 2.776, -9.526], [5.1, 2.777, -9.526], [1.279, 5.477, -9.332], [3.834, 5.546, -9.296], [3.835, 0.883, -8.389], [1.28, 0.893, -8.391], [5.114, 0.022, -8.358], [2.556, 0.021, -8.359], [2.559, 3.626, -8.291], [5.106, 3.626, -8.29], [3.833, 4.517, -8.233], [1.277, 4.496, -8.241], [5.113, 6.341, -7.023], [2.555, 6.343, -7.023], [2.553, 2.699, -7.02], [5.107, 2.697, -7.02], [3.83, 1.803, -7.048], [1.275, 1.806, -7.046], [1.28, 5.435, -6.99], [3.833, 5.439, -6.982], [1.278, 0.906, -5.76], [3.83, 0.909, -5.76], [2.555, 0.012, -5.748], [5.108, 0.014, -5.751], [2.554, 3.608, -5.742], [1.277, 4.519, -5.736], [5.109, 3.608, -5.744], [3.832, 4.519, -5.732], [2.555, 6.324, -4.47], [1.276, 1.808, -4.474], [5.109, 2.711, -4.47], [5.11, 6.327, -4.472], [3.832, 1.807, -4.472], [1.277, 5.423, -4.463], [3.834, 5.422, -4.462], [2.554, 2.708, -4.468], [3.832, 4.517, -3.194], [3.832, 0.903, -3.194], [1.278, 4.517, -3.194], [1.278, 0.903, -3.194], [0.0, 0.0, -3.194], [0.0, 3.613, -3.194], [2.555, 0.0, -3.194], [2.555, 3.613, -3.194], [0.0, 6.323, -1.916], [0.0, 2.71, -1.916], [2.555, 6.323, -1.916], [2.555, 2.71, -1.916], [1.278, 1.807, -1.916], [1.278, 5.42, -1.916], [3.832, 1.807, -1.916], [3.832, 5.42, -1.916], [1.278, 0.903, -0.639], [1.278, 4.517, -0.639], [3.832, 0.903, -0.639], [3.832, 4.517, -0.639], [2.555, 3.613, -0.639], [2.555, 7.227, -0.639], [5.11, 3.613, -0.639], [5.11, 7.227, -0.639], [2.555, 2.71, 0.639], [2.555, 6.323, 0.639], [0.0, 2.71, 0.639], [0.0, 6.323, 0.639], [3.832, 5.42, 0.639], [3.832, 1.807, 0.639], [1.278, 5.42, 0.639], [1.278, 1.807, 0.639], [3.832, 4.517, 1.916], [3.832, 0.903, 1.916], [1.278, 4.517, 1.916], [1.278, 0.903, 1.916], [0.0, 0.0, 1.916], [0.0, 3.613, 1.916], [2.555, 0.0, 1.916], [2.555, 3.613, 1.916], [0.0, 6.323, 3.194], [0.0, 2.71, 3.194], [2.555, 6.323, 3.194], [2.555, 2.71, 3.194], [1.278, 1.807, 3.194], [1.278, 5.42, 3.194], [3.832, 1.807, 3.194], [3.832, 5.42, 3.194], [2.555, 0.002, 4.464], [-0.0, 0.004, 4.461], [3.831, 0.906, 4.471], [3.833, 4.518, 4.47], [1.277, 4.516, 4.469], [-0.001, 3.614, 4.473], [1.278, 0.906, 4.472], [2.555, 3.616, 4.472], [2.555, 6.323, 5.735], [1.276, 5.414, 5.743], [3.831, 1.818, 5.751], [-0.0, 6.328, 5.731], [3.834, 5.414, 5.745], [0.0, 2.712, 5.758], [1.279, 1.818, 5.752], [2.555, 2.715, 5.758], [2.556, 0.016, 6.988], [0.0, 0.02, 6.982], [0.002, 3.611, 7.043], [2.554, 3.613, 7.045], [1.278, 4.508, 7.021], [3.834, 4.504, 7.022], [3.832, 0.922, 7.026], [1.28, 0.921, 7.027], [2.554, 6.305, 8.24], [-0.0, 6.325, 8.233], [3.836, 5.434, 8.291], [1.274, 5.434, 8.293], [3.831, 1.83, 8.359], [1.278, 1.832, 8.359], [2.555, 2.701, 8.391], [-0.001, 2.695, 8.386], [-0.0, 0.126, 9.298], [2.555, 0.058, 9.334], [3.841, 4.582, 9.524], [1.268, 4.583, 9.526], [5.109, 3.772, 9.582], [2.554, 3.803, 9.594], [1.291, 0.742, 9.632], [3.819, 0.742, 9.632], [3.875, 3.76, 11.586], [1.246, 3.763, 11.59], [2.558, 1.374, 11.718], [5.113, 6.377, 11.692], [2.56, 5.571, 13.004], [5.113, 2.148, 13.171], [1.28, 0.196, 14.317], [3.835, 0.198, 14.317], [2.558, 2.916, 14.458], [5.114, 4.739, 14.459], [2.559, 5.68, 15.785], [5.114, 1.948, 15.81], [3.832, 3.813, 17.146], [2.559, 1.131, 17.151], [1.286, 3.813, 17.146], [5.114, 6.522, 17.147], [5.114, 1.952, 18.484], [2.559, 5.68, 18.511]]}}, {"contact_face": "(100)", "contact_strains_percent": [2.2, -3.6], "area_angstrom2": 55.4, "formula": "B90N90Rh30Y14", "electron_barrier_eV": 2.58, "hole_barrier_eV": 3.2, "interface_energy_J_per_m2": 3.71, "k_mesh": [4, 4, 1], "largest_force_eV_per_angstrom": 0.144, "relaxation_settled": true, "thickest_mixed_layer_angstrom": 0.0, "contact_atoms": 44, "contact_atoms_over_3.6_angstrom_from_the_semiconductors": 34, "structure_from_the_learned_potential": {"lattice_angstrom": [[0.0, 7.227, 0.0], [-7.665, 0.0, 0.0], [-2.356, 0.015, 34.38]], "species": ["Y", "Y", "Rh", "Rh", "Rh", "Rh", "Y", "Y", "Rh", "Rh", "Rh", "N", "N", "N", "N", "N", "B", "B", "B", "N", "B", "B", "B", "N", "N", "B", "N", "B", "B", "N", "B", "N", "B", "N", "B", "N", "N", "N", "N", "B", "B", "N", "N", "B", "B", "B", "B", "B", "N", "N", "N", "B", "N", "B", "N", "B", "N", "B", "B", "N", "N", "N", "N", "N", "N", "B", "B", "B", "B", "B", "B", "N", "N", "N", "N", "N", "N", "B", "B", "B", "B", "B", "B", "N", "N", "N", "N", "N", "N", "B", "B", "B", "B", "B", "B", "N", "N", "N", "N", "N", "N", "B", "B", "B", "B", "B", "B", "N", "N", "N", "N", "N", "N", "B", "B", "B", "B", "B", "B", "N", "N", "N", "N", "N", "N", "B", "B", "B", "B", "B", "B", "B", "N", "N", "N", "B", "B", "B", "N", "N", "N", "B", "B", "B", "N", "N", "N", "B", "N", "N", "B", "B", "B", "N", "B", "B", "B", "B", "B", "B", "B", "N", "N", "N", "N", "N", "N", "B", "N", "B", "N", "B", "N", "B", "N", "B", "N", "B", "N", "B", "B", "B", "N", "B", "B", "B", "N", "N", "N", "N", "N", "Rh", "Rh", "Rh", "Y", "Y", "Rh", "Rh", "Rh", "Rh", "Y", "Y", "Rh", "Rh", "Rh", "Rh", "Y", "Y", "Rh", "Rh", "Rh", "Rh", "Y", "Y", "Rh", "Rh", "Rh", "Rh", "Y", "Y", "Rh", "Rh", "Rh", "Rh"], "cartesian_positions_angstrom": [[-5.839, 3.18, -12.784], [-1.986, 6.867, -12.684], [-4.883, 0.493, -11.921], [-1.072, 4.11, -11.828], [-6.9, 6.054, -11.847], [-2.994, 2.287, -11.768], [-3.874, 4.946, -10.657], [-0.075, 1.487, -10.495], [-6.794, 4.143, -10.168], [-4.856, 2.273, -9.945], [-1.076, 6.001, -9.891], [-3.857, 0.813, -8.374], [-1.265, 0.844, -8.355], [-6.398, 0.806, -8.335], [-3.825, 4.464, -8.297], [-1.291, 4.491, -8.28], [-2.539, 0.092, -8.235], [-5.096, 3.632, -8.218], [-0.023, 0.025, -8.187], [-6.364, 4.438, -8.188], [-7.666, 3.726, -8.173], [-5.12, 0.146, -8.081], [-2.552, 3.788, -8.069], [-2.558, 2.665, -7.081], [-0.014, 2.662, -7.07], [-1.277, 1.785, -7.046], [-5.107, 6.291, -7.052], [-3.831, 1.772, -7.045], [-6.401, 1.785, -7.04], [-2.563, 6.312, -7.048], [-3.827, 5.413, -7.026], [-5.104, 2.641, -7.028], [-6.389, 5.414, -7.021], [-0.006, 6.286, -7.018], [-1.288, 5.42, -7.006], [-1.283, 0.888, -5.763], [-3.831, 0.891, -5.751], [-3.826, 4.503, -5.746], [-6.387, 0.894, -5.753], [-2.557, -0.01, -5.735], [-7.665, 3.602, -5.736], [-6.379, 4.495, -5.741], [-1.282, 4.509, -5.741], [-5.102, 3.59, -5.735], [-7.664, -0.006, -5.732], [-5.109, -0.004, -5.721], [-2.55, 3.601, -5.717], [-1.268, 1.794, -4.472], [-5.112, 6.312, -4.475], [-2.548, 2.693, -4.472], [0.005, 2.7, -4.478], [-3.832, 5.415, -4.462], [-2.553, 6.311, -4.471], [-3.83, 1.802, -4.464], [-5.109, 2.698, -4.468], [-6.385, 1.799, -4.463], [0.005, 6.32, -4.473], [-6.388, 5.409, -4.463], [-1.27, 5.418, -4.456], [-1.278, 4.517, -3.194], [-1.278, 0.903, -3.194], [-6.387, 4.517, -3.194], [-6.387, 0.903, -3.194], [-3.832, 4.517, -3.194], [-3.832, 0.903, -3.194], [0.0, 0.0, -3.194], [0.0, 3.613, -3.194], [-5.11, 0.0, -3.194], [-5.11, 3.613, -3.194], [-2.555, 0.0, -3.194], [-2.555, 3.613, -3.194], [0.0, 6.323, -1.916], [0.0, 2.71, -1.916], [-5.11, 6.323, -1.916], [-5.11, 2.71, -1.916], [-2.555, 6.323, -1.916], [-2.555, 2.71, -1.916], [-6.387, 1.807, -1.916], [-6.387, 5.42, -1.916], [-3.832, 1.807, -1.916], [-3.832, 5.42, -1.916], [-1.278, 1.807, -1.916], [-1.278, 5.42, -1.916], [-6.387, 0.903, -0.639], [-6.387, 4.517, -0.639], [-3.832, 0.903, -0.639], [-3.832, 4.517, -0.639], [-1.278, 0.903, -0.639], [-1.278, 4.517, -0.639], [-5.11, 3.613, -0.639], [-5.11, 7.227, -0.639], [-2.555, 3.613, -0.639], [-2.555, 7.227, -0.639], [0.0, 3.613, -0.639], [0.0, 7.227, -0.639], [-5.11, 2.71, 0.639], [-5.11, 6.323, 0.639], [-2.555, 2.71, 0.639], [-2.555, 6.323, 0.639], [-7.665, 2.71, 0.639], [-7.665, 6.323, 0.639], [-3.832, 5.42, 0.639], [-3.832, 1.807, 0.639], [-1.278, 5.42, 0.639], [-1.278, 1.807, 0.639], [-6.387, 5.42, 0.639], [-6.387, 1.807, 0.639], [-3.832, 4.517, 1.916], [-3.832, 0.903, 1.916], [-1.278, 4.517, 1.916], [-1.278, 0.903, 1.916], [-6.387, 4.517, 1.916], [-6.387, 0.903, 1.916], [-2.555, 0.0, 1.916], [-2.555, 3.613, 1.916], [0.0, 0.0, 1.916], [0.0, 3.613, 1.916], [-5.11, 0.0, 1.916], [-5.11, 3.613, 1.916], [-2.555, 6.323, 3.194], [-2.555, 2.71, 3.194], [0.0, 6.323, 3.194], [0.0, 2.71, 3.194], [-5.11, 6.323, 3.194], [-5.11, 2.71, 3.194], [-1.278, 1.807, 3.194], [-1.278, 5.42, 3.194], [-6.387, 1.807, 3.194], [-6.387, 5.42, 3.194], [-3.832, 1.807, 3.194], [-3.832, 5.42, 3.194], [-5.111, 3.616, 4.459], [-1.278, 0.893, 4.462], [-6.392, 0.899, 4.47], [-3.834, 0.896, 4.469], [-2.556, -0.002, 4.461], [-2.554, 3.616, 4.462], [-5.113, -0.001, 4.46], [-3.835, 4.511, 4.472], [-6.387, 4.512, 4.471], [-1.278, 4.514, 4.47], [0.0, -0.004, 4.462], [-0.0, 3.616, 4.466], [-1.275, 1.796, 5.728], [-2.557, 2.699, 5.736], [-5.111, 2.709, 5.742], [-5.12, 6.319, 5.739], [-3.838, 1.799, 5.733], [-2.553, 6.313, 5.742], [-7.668, 6.312, 5.748], [-6.384, 1.803, 5.735], [-3.836, 5.424, 5.732], [-1.279, 5.408, 5.742], [-7.664, 2.704, 5.749], [-6.391, 5.412, 5.738], [-7.658, -0.001, 6.985], [-5.118, 3.623, 6.981], [-2.552, 3.61, 6.991], [-2.557, -0.002, 6.992], [-7.668, 3.61, 7.012], [-5.109, -0.009, 6.998], [-1.27, 0.891, 7.014], [-3.838, 0.898, 7.018], [-3.833, 4.506, 7.014], [-6.386, 0.9, 7.023], [-1.276, 4.508, 7.034], [-6.399, 4.511, 7.033], [-1.275, 1.809, 8.273], [-2.558, 2.678, 8.282], [-3.838, 1.809, 8.298], [-5.118, 6.278, 8.295], [-6.391, 1.814, 8.302], [-5.114, 2.697, 8.315], [-3.825, 5.409, 8.298], [-7.665, 2.704, 8.326], [-6.388, 5.407, 8.314], [-2.548, 6.286, 8.328], [-1.284, 5.408, 8.315], [-7.668, 6.289, 8.351], [-0.009, 0.179, 9.346], [-5.096, 3.771, 9.354], [-2.564, 0.127, 9.436], [-3.863, 0.844, 9.47], [-2.53, 3.648, 9.453], [-5.126, 0.034, 9.493], [-0.015, 3.722, 9.508], [-1.269, 0.887, 9.554], [-6.402, 0.862, 9.57], [-3.818, 4.435, 9.6], [-1.292, 4.474, 9.626], [-6.359, 4.443, 9.64], [-1.486, 2.402, 11.166], [-5.373, 5.905, 11.224], [-3.429, 0.541, 11.442], [-2.489, 5.114, 11.762], [-6.351, 1.344, 11.928], [-7.234, 5.912, 13.049], [-3.33, 2.449, 13.125], [-1.481, 0.51, 13.098], [-5.342, 4.117, 13.199], [-0.575, 3.267, 13.954], [-4.385, 6.805, 14.056], [-3.454, 4.137, 15.028], [-7.211, 0.441, 14.94], [-1.538, 5.899, 14.924], [-5.347, 2.249, 14.965], [-6.314, 4.986, 15.929], [-2.437, 1.408, 15.875], [-3.405, 5.929, 16.92], [-7.279, 2.264, 16.84], [-1.493, 4.116, 16.858], [-5.335, 0.478, 16.911], [-0.552, 6.805, 17.823], [-4.364, 3.191, 17.828], [-3.419, 0.502, 18.796], [-7.244, 4.092, 18.747], [-1.517, 2.32, 18.737], [-5.306, 5.879, 18.818], [-6.267, 1.374, 19.725], [-2.479, 5.024, 19.775], [-3.383, 2.289, 20.731], [-7.238, 5.866, 20.693], [-1.461, 0.53, 20.628], [-5.37, 4.058, 20.718]]}, "structure_relaxed_in_r2scan": {"lattice_angstrom": [[0.0, 7.227, 0.0], [-7.665, 0.0, 0.0], [-2.371, -0.016, 34.353]], "species": ["Y", "Y", "Rh", "Rh", "Rh", "Rh", "Y", "Y", "Rh", "Rh", "Rh", "N", "N", "N", "N", "N", "B", "B", "B", "N", "B", "B", "B", "N", "N", "B", "N", "B", "B", "N", "B", "N", "B", "N", "B", "N", "N", "N", "N", "B", "B", "N", "N", "B", "B", "B", "B", "B", "N", "N", "N", "B", "N", "B", "N", "B", "N", "B", "B", "N", "N", "N", "N", "N", "N", "B", "B", "B", "B", "B", "B", "N", "N", "N", "N", "N", "N", "B", "B", "B", "B", "B", "B", "N", "N", "N", "N", "N", "N", "B", "B", "B", "B", "B", "B", "N", "N", "N", "N", "N", "N", "B", "B", "B", "B", "B", "B", "N", "N", "N", "N", "N", "N", "B", "B", "B", "B", "B", "B", "N", "N", "N", "N", "N", "N", "B", "B", "B", "B", "B", "B", "B", "N", "N", "N", "B", "B", "B", "N", "N", "N", "B", "B", "B", "N", "N", "N", "B", "N", "N", "B", "B", "B", "N", "B", "B", "B", "B", "B", "B", "B", "N", "N", "N", "N", "N", "N", "B", "N", "B", "N", "B", "N", "B", "N", "B", "N", "B", "N", "B", "B", "B", "N", "B", "B", "B", "N", "N", "N", "N", "N", "Rh", "Rh", "Rh", "Y", "Y", "Rh", "Rh", "Rh", "Rh", "Y", "Y", "Rh", "Rh", "Rh", "Rh", "Y", "Y", "Rh", "Rh", "Rh", "Rh", "Y", "Y", "Rh", "Rh", "Rh", "Rh", "Y", "Y", "Rh", "Rh", "Rh", "Rh"], "cartesian_positions_angstrom": [[-5.834, 3.27, -12.769], [-2.005, 6.957, -12.704], [-4.819, 0.523, -11.897], [-1.095, 4.212, -11.855], [-6.923, 6.148, -11.879], [-3.011, 2.388, -11.823], [-3.862, 5.024, -10.629], [-0.051, 1.528, -10.467], [-6.855, 4.19, -10.185], [-4.873, 2.382, -10.02], [-1.02, 6.069, -9.886], [-3.858, 0.851, -8.349], [-1.275, 0.861, -8.339], [-6.409, 0.825, -8.324], [-3.815, 4.507, -8.283], [-1.291, 4.519, -8.255], [-2.551, 0.116, -8.219], [-5.096, 3.649, -8.258], [-0.028, 0.01, -8.217], [-6.355, 4.476, -8.196], [-7.648, 3.742, -8.201], [-5.125, 0.177, -8.091], [-2.551, 3.816, -8.069], [-2.554, 2.695, -7.066], [-0.005, 2.682, -7.066], [-1.272, 1.804, -7.07], [-5.11, 6.328, -7.038], [-3.84, 1.808, -7.06], [-6.396, 1.8, -7.06], [-2.558, 6.334, -7.032], [-3.831, 5.442, -7.044], [-5.107, 2.674, -7.028], [-6.386, 5.436, -7.039], [-0.004, 6.308, -7.002], [-1.281, 5.44, -7.012], [-1.28, 0.905, -5.753], [-3.829, 0.909, -5.746], [-3.836, 4.516, -5.747], [-6.39, 0.902, -5.744], [-2.558, 0.009, -5.742], [-7.663, 3.611, -5.75], [-6.387, 4.512, -5.741], [-1.281, 4.512, -5.734], [-5.116, 3.604, -5.753], [-7.665, 0.002, -5.736], [-5.108, 0.014, -5.726], [-2.558, 3.622, -5.728], [-1.278, 1.807, -4.476], [-5.109, 6.322, -4.471], [-2.558, 2.71, -4.474], [-0.001, 2.708, -4.476], [-3.832, 5.419, -4.473], [-2.553, 6.323, -4.47], [-3.836, 1.809, -4.471], [-5.11, 2.71, -4.469], [-6.388, 1.808, -4.472], [-0.002, 6.322, -4.465], [-6.389, 5.416, -4.471], [-1.276, 5.418, -4.465], [-1.278, 4.517, -3.194], [-1.278, 0.903, -3.194], [-6.387, 4.517, -3.194], [-6.387, 0.903, -3.194], [-3.832, 4.517, -3.194], [-3.832, 0.903, -3.194], [0.0, 0.0, -3.194], [0.0, 3.613, -3.194], [-5.11, 0.0, -3.194], [-5.11, 3.613, -3.194], [-2.555, 0.0, -3.194], [-2.555, 3.613, -3.194], [0.0, 6.323, -1.916], [0.0, 2.71, -1.916], [-5.11, 6.323, -1.916], [-5.11, 2.71, -1.916], [-2.555, 6.323, -1.916], [-2.555, 2.71, -1.916], [-6.387, 1.807, -1.916], [-6.387, 5.42, -1.916], [-3.832, 1.807, -1.916], [-3.832, 5.42, -1.916], [-1.278, 1.807, -1.916], [-1.278, 5.42, -1.916], [-6.387, 0.903, -0.639], [-6.387, 4.517, -0.639], [-3.832, 0.903, -0.639], [-3.832, 4.517, -0.639], [-1.278, 0.903, -0.639], [-1.278, 4.517, -0.639], [-5.11, 3.613, -0.639], [-5.11, 7.227, -0.639], [-2.555, 3.613, -0.639], [-2.555, 7.227, -0.639], [0.0, 3.613, -0.639], [0.0, 7.227, -0.639], [-5.11, 2.71, 0.639], [-5.11, 6.323, 0.639], [-2.555, 2.71, 0.639], [-2.555, 6.323, 0.639], [-7.665, 2.71, 0.639], [-7.665, 6.323, 0.639], [-3.832, 5.42, 0.639], [-3.832, 1.807, 0.639], [-1.278, 5.42, 0.639], [-1.278, 1.807, 0.639], [-6.387, 5.42, 0.639], [-6.387, 1.807, 0.639], [-3.832, 4.517, 1.916], [-3.832, 0.903, 1.916], [-1.278, 4.517, 1.916], [-1.278, 0.903, 1.916], [-6.387, 4.517, 1.916], [-6.387, 0.903, 1.916], [-2.555, 0.0, 1.916], [-2.555, 3.613, 1.916], [0.0, 0.0, 1.916], [0.0, 3.613, 1.916], [-5.11, 0.0, 1.916], [-5.11, 3.613, 1.916], [-2.555, 6.323, 3.194], [-2.555, 2.71, 3.194], [0.0, 6.323, 3.194], [0.0, 2.71, 3.194], [-5.11, 6.323, 3.194], [-5.11, 2.71, 3.194], [-1.278, 1.807, 3.194], [-1.278, 5.42, 3.194], [-6.387, 1.807, 3.194], [-6.387, 5.42, 3.194], [-3.832, 1.807, 3.194], [-3.832, 5.42, 3.194], [-5.109, 3.617, 4.466], [-1.279, 0.904, 4.467], [-6.386, 0.902, 4.468], [-3.833, 0.902, 4.468], [-2.555, 0.0, 4.47], [-2.557, 3.615, 4.468], [-5.109, -0.002, 4.47], [-3.833, 4.521, 4.472], [-6.387, 4.519, 4.472], [-1.276, 4.515, 4.47], [-0.001, 0.004, 4.465], [0.002, 3.613, 4.471], [-1.279, 1.806, 5.741], [-2.554, 2.71, 5.74], [-5.112, 2.714, 5.746], [-5.11, 6.322, 5.746], [-3.833, 1.806, 5.744], [-2.554, 6.324, 5.752], [-7.666, 6.326, 5.746], [-6.387, 1.806, 5.745], [-3.831, 5.422, 5.753], [-1.279, 5.421, 5.749], [-7.666, 2.709, 5.748], [-6.388, 5.426, 5.748], [-7.662, 0.008, 7.002], [-5.112, 3.629, 7.003], [-2.554, 3.616, 7.013], [-2.56, 0.001, 7.024], [-7.666, 3.625, 7.018], [-5.106, -0.006, 7.026], [-1.274, 0.9, 7.01], [-3.835, 0.904, 7.015], [-3.83, 4.515, 7.023], [-6.387, 0.907, 7.021], [-1.276, 4.524, 7.028], [-6.393, 4.522, 7.021], [-1.274, 1.827, 8.288], [-2.553, 2.694, 8.278], [-3.836, 1.824, 8.317], [-5.114, 6.29, 8.301], [-6.393, 1.827, 8.322], [-5.114, 2.713, 8.313], [-3.824, 5.415, 8.337], [-7.663, 2.723, 8.308], [-6.38, 5.423, 8.334], [-2.549, 6.298, 8.34], [-1.284, 5.417, 8.348], [-7.666, 6.308, 8.341], [-0.006, 0.202, 9.345], [-5.094, 3.789, 9.364], [-2.573, 0.128, 9.478], [-3.867, 0.862, 9.473], [-2.527, 3.62, 9.495], [-5.125, 0.034, 9.535], [-0.006, 3.731, 9.492], [-1.266, 0.905, 9.53], [-6.407, 0.891, 9.561], [-3.811, 4.438, 9.6], [-1.281, 4.474, 9.616], [-6.362, 4.463, 9.622], [-1.544, 2.445, 11.164], [-5.348, 5.987, 11.295], [-3.369, 0.567, 11.462], [-2.502, 5.136, 11.745], [-6.362, 1.4, 11.908], [-7.214, 5.989, 13.097], [-3.302, 2.526, 13.155], [-1.469, 0.586, 13.136], [-5.406, 4.126, 13.175], [-0.556, 3.332, 13.981], [-4.392, 6.87, 14.047], [-3.487, 4.206, 15.013], [-7.202, 0.494, 14.985], [-1.524, 5.97, 14.932], [-5.344, 2.316, 14.977], [-6.304, 5.049, 15.941], [-2.435, 1.456, 15.892], [-3.414, 5.981, 16.9], [-7.264, 2.32, 16.85], [-1.514, 4.144, 16.817], [-5.316, 0.544, 16.902], [-0.563, 6.847, 17.811], [-4.368, 3.234, 17.82], [-3.415, 0.531, 18.814], [-7.278, 4.155, 18.728], [-1.515, 2.367, 18.731], [-5.331, 5.933, 18.78], [-6.291, 1.433, 19.69], [-2.495, 5.068, 19.74], [-3.407, 2.356, 20.699], [-7.253, 5.926, 20.653], [-1.444, 0.591, 20.62], [-5.392, 4.108, 20.645]]}}], "notes_on_the_results": {"notes": ["the search could add or remove atoms at the chemical potentials given, as if from a reservoir, and the interface energy includes what that gained; had the two crystals been their only source, with pure elements left over, the same cells would give 3.77 J/m², or less if those elements reacted in turn"]}, "run_times": ["structure search with the learned potential PET-MAD, 3 runs (156 to 224 atoms): 563 to 876 s each on 16 vCPUs (Intel Xeon).", "r²SCAN relaxation in our DFT code, 3 runs (156 to 224 atoms): 286 to 653 s each on 16 vCPUs (AMD EPYC).", "r²SCAN single point in our DFT code (210 atoms): 1,037 s on 16 vCPUs (AMD EPYC).", "r²SCAN single point in our DFT code, 2 runs (156 to 224 atoms): 124 to 197 s each on 16 vCPUs (AMD EPYC)."]}